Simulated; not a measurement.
{"formula": "TlBa2SbO6", "space_group": "Fm-3m", "property": "quasiparticle band gap", "method": {"name": "G₀W₀ from HSE06, without phonons or spin–orbit coupling, but for the values that name the coupling", "program": "dft", "known_error": "In our tests on nine simple compounds of Tl, Pb or Bi, G₀W₀ from r²SCAN was 0.3 eV too wide on average with spin–orbit coupling, and a start from HSE06 adds about 0.25 eV."}, "notes": ["For the gap with spin–orbit coupling, each band edge is moved as the coupling moves it in r²SCAN.", "The DFT code gives the quasiparticle levels, and our own scripts extrapolate them in plane waves and k-points and interpolate them onto a denser mesh of k-points."], "caution": "Some of these results are doubtful; see the notes after them.", "values": {"band_gap_eV": 1.74, "gap_type": "direct, or nearly so", "valence_top_at": "Γ", "conduction_bottom_at": "Γ", "least_direct_gap_eV": 1.74, "numerical_error_eV": 0.07, "quasiparticle_weight_at_valence_top": 0.79, "quasiparticle_weight_at_conduction_bottom": 0.84, "gap_between_the_same_states_in_HSE06_eV": 1.12, "gap_between_the_same_states_with_bare_exchange_eV": 7.9, "band_gap_with_spin_orbit_eV": 1.75, "least_direct_gap_with_spin_orbit_eV": 1.75}, "structure": {"cell": {"a": 8.42}, "sites": [["Tl", "4a", 0, 0, 0], ["Ba", "8c", 0.25, 0.25, 0.25], ["Sb", "4b", 0.5, 0.5, 0.5], ["O", "24e", 0.2642, 0, 0]], "relaxed_in": "r²SCAN", "starting_structure": "a calculated one from the Open Quantum Materials Database"}, "ground_state": {"method": "r²SCAN", "program": "dft", "energy_above_hull_meV_per_atom": 5, "band_gap_eV": 0.21, "band_gap_with_spin_orbit_eV": 0.23, "magnetic_order": "none"}, "notes_on_the_results": {"notes": ["Other k-points, in another valley or along a flat band, lie so near an edge in energy that whether the gap is direct is too close to tell. Taken at face value, the valence band is 0.01 eV lower at X than at Γ.", "On 125 k-points, with the screening and the empty bands cut off at 100 eV, G₀W₀'s gap is an unconverged 1.38 eV. Extrapolating the mesh, from 64 and 125 points, changes that by 0.00 eV. Extrapolating the basis, by runs with harder PAW files and cutoffs of up to 260 eV on a coarser mesh, and by a remainder that is fitted to higher cutoffs in small cells, changes it by +0.35 eV. The numerical error is about ±0.07 eV, mostly from the basis.", "Spin–orbit coupling changes r²SCAN's gap by under 0.02 eV.", "With the coupling, r²SCAN's least direct gap is 0.23 eV. Its bands are taken not to be inverted, since the states on the gap's two sides don't exchange their weights on the elements.", "The remaining notes are on the crystal's structure and ground state.", "The crystal lies 5 meV per atom above another structure of this formula, one built by analogy with a form of Ba₂LaSbO₆, in space group R-3."]}, "run_times": {"this_property": ["G₀W₀@HSE06 quasiparticle energies with their ground state, 2 runs (10 atoms, 381 bands, 100 eV screening cutoff): 17 s (4 k-points) and 1.7 min (4×4×4 k-mesh) on 4 vCPUs (Intel Xeon).", "G₀W₀@HSE06 quasiparticle energies with their ground state, 4 runs (10 atoms): from 10 s (4 k-points, 414 bands, 105 eV screening cutoff) to 27 s (4 k-points, 1,470 bands, 260 eV screening cutoff) on 16 vCPUs (AMD EPYC), summing to 70 s.", "r²SCAN single point with band energies, 2 runs (10 atoms): 10 s (5×5×5 k-mesh, bands at 9 k-points) and 13 s (6×6×6 k-mesh, bands at 13 k-points) on 4 vCPUs (Intel Xeon).", "r²SCAN+SOC single point with band energies (10 atoms, 5×5×5 k-mesh, with a search for the band edges over many further k-points): 5 s on 16 vCPUs (AMD EPYC).", "r²SCAN+SOC single point with band energies (10 atoms, 5×5×5 k-mesh, bands at 9 k-points): 17 s on 4 vCPUs (Intel Xeon).", "Together these used 31 vCPU-minutes."]}}